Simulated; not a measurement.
{"material": "P-6m2 TaN(11-20) on I4/mcm Ta₅Ge₃(101)", "family": "joints between two conductors", "design": {"substrate": "Ta5Ge3", "film": "TaN P-6m2", "fit": 1}, "method": "One abrupt interface between two stoichiometric slabs in vacuum, at 0 K, with the film strained to the substrate. Indices are on the axes of each space group's standard setting. Each crystal was relaxed beforehand in r²SCAN+rVV10 in VASP. The learned potential PET-MAD ranked its faces and endings, and with D3 chose the arrangement, and but for magnetic metals and some other magnets set the film's thinning and inner displacements and each slab's far face, which DFT holds as they are. r²SCAN+rVV10 in our DFT code (PAW, 480 eV, dipole correction) relaxed up to 6 Å on each side of the interface, and the same atoms of each slab alone, for up to three pairs of endings. The values are those of the pair with the highest work of separation less the cost of its two cuts, which is the potential's less what the bare slabs gain in DFT.", "check_against_measurements": {"summary": "The works were compared with published values for 30 pairs. The 6 pairs of solid elements, whose values rest on estimated surface energies, were 0.27 J/m² off (root mean square), but the 24 of a metal on a carbide, nitride or boride, mostly measured as liquid drops and then raised by 28% (the median by which the solid metals' calculated surface energies exceed their liquids' measured surface tensions), were 1.3 J/m² too high on average, and their differences hardly beat predicting none (1.15 against 1.26 J/m²). The work functions of 41 faces, nearly all of elements, were 0.31 eV off, and 0.11 eV too low on average. Works between other compounds, and the distance, are unchecked. About a fifth of the library was added after this comparison: most of its magnets, ordered alloys and semimetals, every crystal of over 24 atoms, and those with Pr, Nd or a noble gas.", "properties": {"work of separation": {"bar": "missed, with an error in a change of 1.18 J/m², against a bar of 0.45 and 1.44 for predicting no change", "least_change_taken_as_resolved": "1.45 J/m²"}, "contact potential": {"bar": "missed, with an error in a change of 0.41 eV, against a bar of 0.30 and 0.82 for predicting no change", "least_change_taken_as_resolved": "0.45 eV"}}}, "warnings": ["Nothing tests how far the two crystals would react in time, or whether this interface could be grown. Other faces, endings or oxygen contents can give very different values."], "substrate": {"formula": "Ta5Ge3", "space_group": "I4/mcm", "lattice_lengths_A": [10.078, 10.078, 5.142], "face": "(101)", "cells_in_the_ending": 1, "outer_planes_before_relaxing": "Ta, Ta at 0.7 Å, TaGe at 1.2 Å, Ta₂Ge at 1.5 Å", "on_the_relaxed_bare_face": "each element's outermost atom lies at a depth of 0.0 Å for Ta and 0.7 Å for Ge", "bare_work_function_eV": 3.96}, "film": {"formula": "TaN", "space_group": "P-6m2", "lattice_lengths_A": [2.931, 2.931, 2.881], "face": "(11-20)", "cells_in_the_ending": 1, "outer_planes_before_relaxing": "TaN, TaN at 1.5 Å, TaN at 2.9 Å", "on_the_relaxed_bare_face": "each element's outermost atom lies at a depth of 0.0 Å for Ta and 0.1 Å for N", "note": "The lattice lengths are the unstrained crystal's, and the bare levels the strained film's.", "bare_work_function_eV": 4.76}, "fit": "4 cells of TaN(11-20) on 1 of Ta₅Ge₃(101), with [1-102] along [1-1-1], in 57.0 Å² and 112 atoms; the film is strained by −0.7% and −1.8% in the plane and +0.7% along its normal", "values": {"work_of_separation_J_per_m2": 4.53, "shortest_distance_across_A": 1.98, "contact_potential_eV": 0.8}, "standard_errors": {"contact_potential_eV": 0.14, "shortest_distance_across_A": 0.03}, "definitions": {"work_of_separation_J_per_m2": "The energy to part the interface into two relaxed slabs, with the film still strained.", "shortest_distance_across_A": "The shortest distance between an atom of the substrate and one of the film.", "contact_potential_eV": "The film's work function less the substrate's, on the bare faces that join.", "standard_errors": "Rough allowances for tied endings, a field in a slab, charge in r²SCAN's bands or a semimetal's gap on the k-mesh. They aren't statistical, and leave out the method's own error."}, "search": ["the learned potential PET-MAD, with D3's dispersion, relaxed 48 placings of 3 pairs of endings, and has a work of separation of 4.99 J/m² for this one", "Ta₅Ge₃ ends, before relaxing and in one cell of its face, in Ta, Ta at 0.7 Å, TaGe at 1.2 Å, Ta₂Ge at 1.5 Å", "TaN ends, before relaxing and in one cell of its face, in TaN, TaN at 1.5 Å, TaN at 2.9 Å"], "other_endings": ["in the same DFT with Ta₅Ge₃ ending in TaGe, Ta₂Ge at 0.4 Å, Ge at 0.8 Å, Ta at 1.2 Å, which ranks 0.05 J/m² behind: contact potential +0.52 eV and work of separation 4.53 J/m², with a bare work function of 4.24 eV for Ta₅Ge₃ and N–Ta nearest across (its joined cell's furthest atom, of Ge, moved 0.59 Å)", "in the same DFT with Ta₅Ge₃ ending in Ta, TaGe at 0.6 Å, Ta₂Ge at 0.8 Å, Ge at 1.2 Å, which ranks 0.81 J/m² behind: contact potential +0.48 eV and work of separation 3.56 J/m², with a bare work function of 4.29 eV for Ta₅Ge₃ and N–Ta nearest across (its joined cell's furthest atom, of N, moved 0.27 Å)", "another pair of endings ties with the first, in this ranking or in the potential's alone, so its values could have come first"], "bonding": "shortest distance across 1.98 Å (N–Ta, the film's atom first); contacts within 1.17 times their covalent radii and 0.7 Å of both atoms' shortest: N–Ta 10.5 per nm² at 1.98–2.55 Å, Ta–Ge 8.8 per nm² at 2.71–3.27 Å, Ta–Ta 10.5 per nm² at 2.75–2.94 Å", "structure": {"cell_A": [[7.576, 0.0, 0.0], [0.872, 7.525, 0.0], [0.0, 0.0, 38.4]], "symbols": "Ge Ta Ta Ge Ta Ge Ta Ta Ge Ta Ta Ge Ta Ge Ta Ta Ge Ta Ta Ge Ta Ge Ta Ta Ge Ta Ta Ge Ta Ge Ta Ta Ge Ta Ta Ge Ta Ge Ta Ta Ge Ta Ta Ge Ta Ge Ta Ta Ta N Ta N Ta N Ta N Ta N Ta N Ta N Ta N Ta N Ta N Ta N Ta N Ta N Ta N Ta N Ta N Ta N Ta N Ta N Ta N Ta N Ta N Ta N Ta N Ta N Ta N Ta N Ta N Ta N Ta N Ta N Ta N", "substrate_atoms": 48, "positions_from_the_learned_potential_A": [[3.17, 0.62, 7.0], [6.14, 6.51, 7.4], [0.57, 0.57, 7.31], [4.81, 4.16, 7.2], [2.31, 3.03, 7.69], [0.97, 5.35, 7.56], [5.35, 1.67, 8.17], [3.36, 6.03, 8.65], [7.7, 2.32, 9.29], [6.41, 4.65, 9.47], [8.18, 7.23, 9.56], [4.01, 3.54, 9.6], [2.56, 1.22, 9.78], [5.47, 7.08, 10.03], [1.55, 4.33, 10.34], [5.49, 1.85, 11.11], [2.39, 6.61, 11.49], [4.5, 5.01, 11.77], [7.31, 6.48, 11.89], [3.06, 2.74, 11.9], [0.62, 1.56, 12.02], [6.84, 3.85, 12.27], [3.61, 0.21, 12.7], [1.62, 4.46, 13.38], [5.97, 0.82, 13.8], [4.61, 3.1, 14.06], [6.41, 5.71, 14.18], [2.18, 1.94, 14.18], [1.62, 7.18, 14.31], [3.74, 5.58, 14.55], [7.32, 2.78, 14.96], [3.74, 0.32, 15.67], [0.59, 5.03, 16.11], [2.74, 3.44, 16.35], [5.51, 4.91, 16.48], [1.28, 1.17, 16.48], [7.31, 7.52, 16.6], [5.07, 2.27, 16.84], [2.72, 6.2, 17.14], [7.4, 2.9, 17.89], [5.17, 6.77, 18.42], [2.81, 1.42, 18.67], [4.65, 4.08, 18.81], [0.23, 0.43, 18.88], [7.5, 5.54, 18.94], [1.95, 3.93, 19.01], [5.43, 1.55, 19.7], [2.92, 6.25, 19.9], [7.21, 3.49, 31.4], [7.14, 1.44, 31.34], [1.22, 1.7, 30.04], [5.51, 3.26, 30.03], [7.13, 3.57, 28.53], [7.19, 1.38, 28.52], [1.23, 1.69, 27.07], [5.51, 3.27, 27.07], [7.12, 3.58, 25.58], [7.19, 1.39, 25.6], [1.22, 1.7, 24.12], [5.51, 3.26, 24.12], [7.11, 3.59, 22.55], [7.2, 1.4, 22.66], [1.25, 1.66, 21.13], [5.45, 3.25, 21.14], [5.1, 1.61, 31.4], [5.9, 7.08, 31.34], [7.56, 7.35, 30.04], [3.4, 1.38, 30.03], [5.02, 1.69, 28.53], [5.95, 7.02, 28.52], [7.56, 7.34, 27.07], [3.39, 1.39, 27.07], [5.01, 1.7, 25.59], [5.95, 7.03, 25.6], [7.57, 7.34, 24.16], [3.41, 1.39, 24.14], [5.01, 1.7, 22.61], [5.96, 7.02, 22.67], [7.63, 7.28, 21.31], [3.41, 1.42, 21.14], [3.86, 7.25, 31.4], [3.79, 5.2, 31.34], [5.44, 5.47, 30.04], [2.16, 7.02, 30.03], [3.78, 7.34, 28.53], [3.84, 5.14, 28.52], [5.45, 5.46, 27.07], [2.16, 7.03, 27.07], [3.78, 7.34, 25.6], [3.83, 5.14, 25.6], [5.46, 5.45, 24.14], [2.16, 7.03, 24.18], [3.8, 7.35, 22.67], [3.85, 5.12, 22.7], [5.47, 5.46, 21.19], [2.14, 7.11, 21.52], [1.74, 5.37, 31.4], [1.68, 3.32, 31.34], [3.33, 3.58, 30.04], [7.63, 5.14, 30.03], [1.67, 5.46, 28.53], [1.73, 3.26, 28.52], [3.34, 3.58, 27.07], [7.62, 5.15, 27.07], [1.66, 5.46, 25.6], [1.72, 3.26, 25.59], [3.34, 3.57, 24.14], [7.62, 5.13, 24.13], [1.66, 5.45, 22.68], [1.71, 3.25, 22.62], [3.36, 3.54, 21.23], [7.56, 5.2, 21.2]], "relaxed_positions_A": [[3.17, 0.62, 7.0], [6.14, 6.51, 7.4], [0.57, 0.57, 7.31], [4.81, 4.16, 7.2], [2.31, 3.03, 7.69], [0.97, 5.35, 7.56], [5.35, 1.67, 8.17], [3.36, 6.03, 8.65], [7.7, 2.32, 9.29], [6.41, 4.65, 9.47], [8.18, 7.23, 9.56], [4.01, 3.54, 9.6], [2.56, 1.22, 9.78], [5.47, 7.08, 10.03], [1.55, 4.33, 10.34], [5.49, 1.85, 11.11], [2.39, 6.61, 11.49], [4.5, 5.01, 11.77], [7.31, 6.48, 11.89], [3.06, 2.74, 11.9], [0.62, 1.56, 12.02], [6.84, 3.85, 12.27], [3.61, 0.21, 12.7], [1.62, 4.46, 13.38], [5.97, 0.82, 13.8], [4.61, 3.1, 14.06], [6.41, 5.71, 14.18], [2.18, 1.94, 14.18], [1.62, 7.18, 14.31], [3.75, 5.58, 14.55], [7.33, 2.78, 14.98], [3.75, 0.34, 15.65], [0.59, 5.07, 16.08], [2.75, 3.47, 16.31], [5.51, 4.91, 16.5], [1.31, 1.18, 16.51], [7.33, 7.56, 16.63], [5.07, 2.29, 16.81], [2.74, 6.2, 17.14], [7.39, 2.92, 17.87], [5.17, 6.81, 18.36], [2.85, 1.46, 18.72], [4.69, 4.08, 18.87], [0.27, 0.45, 18.9], [7.49, 5.6, 18.94], [1.97, 3.98, 18.98], [5.45, 1.53, 19.74], [2.94, 6.24, 19.91], [7.25, 3.49, 31.45], [7.18, 1.43, 31.39], [1.26, 1.7, 30.09], [5.55, 3.26, 30.08], [7.17, 3.57, 28.58], [7.23, 1.37, 28.56], [1.27, 1.69, 27.12], [5.55, 3.26, 27.11], [7.16, 3.58, 25.62], [7.23, 1.39, 25.64], [1.26, 1.7, 24.15], [5.56, 3.25, 24.14], [7.15, 3.59, 22.58], [7.24, 1.4, 22.7], [1.28, 1.65, 21.17], [5.48, 3.27, 21.15], [5.14, 1.61, 31.45], [5.94, 7.08, 31.39], [7.6, 7.34, 30.09], [3.44, 1.37, 30.08], [5.06, 1.69, 28.58], [5.99, 7.02, 28.56], [7.6, 7.33, 27.12], [3.43, 1.38, 27.11], [5.05, 1.7, 25.63], [5.98, 7.03, 25.64], [7.6, 7.34, 24.19], [3.44, 1.38, 24.15], [5.05, 1.7, 22.64], [6.0, 7.02, 22.7], [7.68, 7.27, 21.34], [3.47, 1.42, 21.14], [3.9, 7.25, 31.45], [3.83, 5.19, 31.39], [5.48, 5.46, 30.09], [2.2, 7.02, 30.08], [3.82, 7.33, 28.58], [3.88, 5.14, 28.56], [5.49, 5.45, 27.12], [2.19, 7.03, 27.11], [3.81, 7.34, 25.63], [3.88, 5.14, 25.64], [5.49, 5.45, 24.16], [2.21, 7.02, 24.19], [3.83, 7.34, 22.68], [3.88, 5.12, 22.72], [5.51, 5.47, 21.21], [2.17, 7.1, 21.53], [1.78, 5.37, 31.45], [1.72, 3.31, 31.39], [3.37, 3.58, 30.09], [7.66, 5.14, 30.08], [1.71, 5.45, 28.58], [1.77, 3.25, 28.56], [3.38, 3.57, 27.12], [7.66, 5.14, 27.11], [1.7, 5.45, 25.64], [1.76, 3.26, 25.64], [3.38, 3.57, 24.17], [7.66, 5.12, 24.16], [1.7, 5.44, 22.7], [1.73, 3.25, 22.65], [3.39, 3.53, 21.25], [7.59, 5.2, 21.22]], "largest_force_eV_per_A": 0.045}, "run_times": ["structure search with the learned potential PET-MAD and D3 (112 atoms): 237 s on 16 vCPUs (Intel Xeon).", "r²SCAN+rVV10 relaxation of a slab in our DFT code, 7 runs (48 to 112 atoms): 66 to 407 s each on 16 vCPUs (Intel Xeon).", "r²SCAN+rVV10 single point of a slab in our DFT code, 7 runs (48 to 112 atoms): 29 to 260 s each on 16 vCPUs (AMD EPYC, Intel Xeon)."]}